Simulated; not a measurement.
{"property": "formation energy and charge levels of a defect in a 2D semiconductor or insulator", "host": "monolayer antimonene (buckled honeycomb)", "formula": "Sb", "defect": "an adatom of Bi", "symbol": "Bi_ad", "series": ["Adatoms on monolayer antimonene, with what is put in changing", "Monolayers with Bi as an adatom, with the host changing"], "method": "Plane-wave PAW DFT in our DFT code, on a free-standing monolayer that repeats only in its plane, with no symmetry and no vibrations. r²SCAN+rVV10 made 112 rough relaxations in a cell of 24 sites at one k-point, from different sites, remade bonds, random moves and net spins, and from the lowest neutral shapes among 120 relaxations in a learned potential. The search had no starts from the learned potential PET-MAD. In 3,051 other cases its starts gave a neutral form over 0.1 eV (4% of a typical gap) below the other first starts' in 1.0%, and such a form of another defect in 2.4%. That test covered only neutral states. r²SCAN+rVV10 relaxed the lowest few at each charge in the main cell of 72 sites at Γ, and HSE06, which has no dispersion here, relaxed the lowest few of those, and each charge's shape at the next. r²SCAN+rVV10 also tried HSE06's lowest. rev-vdW-DF2 relaxed only r²SCAN+rVV10's lowest, or failing that HSE06's. Each of these three functionals has its own lattice, which is held. Forces were brought under 0.025 eV/Å. The charges from −2 to +2 were tried. The screened hybrid is a single point on HSE06's structure. It is r²SCAN with a share of exact exchange that follows the sheet's calculated screening, from 7% at short range to 100% at long range. Spin–orbit coupling is only in the values that name it, which are single points with any moment along the normal. Each listed charge's lowest state in the main cell was tested by our DFT code's search for lower electronic states. A charged cell is corrected to a lone defect by our own form of the dielectric-slab correction (after Komsa and others, Phys. Rev. X 4, 031044), with r²SCAN+rVV10's static polarisabilities and the far atoms' potentials.", "lab_check_and_known_error": "This kind missed its lab check for levels, sites and ionisation energies, and passed it for the type of doping. The levels were measured by tunnelling in Mo and W dichalcogenides on substrates, while these sheets are free, and are themselves uncertain by 0.1 to 0.35 eV. With spin–orbit shifts added, HSE06's one-electron levels missed 21 measured depths by 0.30 eV on average (14% of the gap, against a mark of 10%), mostly by being shallower, and ordered 87% of clearly different pairs rightly. Its charge transition levels missed 12 by 0.29 eV (15%), the screened hybrid's by 0.27 (14%), and both ordered only 55% rightly. HSE06 had the measured type of doping in 24 of 26 cases, and the site, shape or spin in 10 of 14, some of them measured on thicker crystals, and two hosts' ionisation energies missed by 3% on average. Before doubtful measurements were set aside those were 25 of 29, 10 of 15 and, for three hosts, 6%. No formation energy was checked against a measurement. In r²SCAN+rVV10, and mostly in Mo and W dichalcogenides, a cell about twice as large moved formation energies and levels by 0.02 eV on average (under 1% of the mean energy or gap), though a shallow carrier's can move by 0.2. In that functional VASP repeated 49 formation energies to 0.02 eV on average (0.7% of their mean size), and 99 levels to under 0.01 eV (0.3% of the gap). In 59 cases from across this kind, a search with three times the starts found an HSE06 state that was over 0.1 eV lower (4% of a typical gap) at 10 of 195 charges, by up to 0.85 eV, though at none in a Mo or W dichalcogenide.", "definitions": "A defect counts as named while its guests stay near their sites and no other atom leaves its own by most of a bond. Other defects of the same atoms, such as swaps, weren't searched in full. Charge transition levels are thermodynamic, between the lowest shapes and spins found at each charge, and include the weakly screened energy of charging a sheet in vacuum. Of the band gaps, only the screened hybrid's and G₀W₀'s have that energy too, so a level just beyond another method's edge (a negative depth) can be inside a free sheet's gap. The screened hybrid's depths can be a few tenths of an eV too large, as its gap is mostly wider than G₀W₀'s and lacks spin–orbit coupling. A substrate or a dielectric would narrow the gap, and make donors and acceptors shallower. A carrier spreads over the cell if its mean weight on the outer half of the atoms is over 60% of that on all. A charge that is only such a carrier isn't counted, and a method that doesn't hold a charge has no value for its levels. A defect that is positive at mid-gap acts as a donor, and one that is negative as an acceptor, while a neutral one may still be a deep trap. There two charges are given where a level lies within 0.1 eV, and a neutral defect's spread carrier counts as given up. The screening length is 2π times the in-plane polarisability. One-electron levels are Kohn–Sham eigenvalues above that method's valence band, aligned by the far atoms with no charge correction. They're among the ten bands on either side of the last filled one, less those that spread over the cell. Without spin or spin–orbit coupling each holds two electrons. HSE06's solid reservoirs have r²SCAN+rVV10's cells, which are scaled to its own minimum unless they hold layers, chains or molecules. In a limit that is rich in one of the host's elements, the monolayer sets the other's, and no further compound is considered. A method in which the monolayer is unstable against its elements has no such limits. Heights count from the bent sheet, and nearest atoms are in Å from the defect's middle, with z along the normal. Moments are Hirshfeld's. A small v is a vacancy.", "notes": ["Bi_ad(+1) is counted, in r²SCAN+rVV10 and the runs that start from it, with another shape. There: One Sb lies 1.09 Å outwards and 1.00 Å sideways from a site of Sb, with 2 Sb at 2.84 and 2.87 Å and 1 Bi at 2.94 Å. From it, that site's other neighbours are 1 Sb at 4.34 Å. One Bi lies 1.29 Å beyond the sheet's outer plane of atoms, with 4 Sb at 2.89, 2.94, 3.05 and 3.37 Å. The sheet bends by 1.0 Å across the cell.", "Bi_ad(+1) bends or strains the whole cell, so its energy depends on the cell's size.", "Bi_ad(-1) bends or strains the whole cell, so its energy depends on the cell's size.", "In HSE06 the level to the charge +2 lies well inside the valence band, and isn't listed.", "In r²SCAN+rVV10 the level to the charge -2 lies well inside the conduction band, and isn't listed."], "host_values": {"lattice_constants_Å": {"HSE06": [4.08], "r²SCAN+rVV10": [4.071], "rev-vdW-DF2": [4.098]}, "bonds_in_HSE06_Å": {"Sb–Sb": [2.85]}, "band_gap_eV": {"HSE06": 1.8, "screened hybrid": 2.53, "r²SCAN+rVV10": 1.5, "rev-vdW-DF2": 1.22, "r²SCAN+rVV10 with spin–orbit coupling": 1.23, "G₀W₀ from r²SCAN, on HSE06's structure": 2.48}, "valence_band_from_the_vacuum_eV": {"HSE06": -5.24, "screened hybrid": -5.63, "r²SCAN+rVV10": -5.07, "rev-vdW-DF2": -4.96, "r²SCAN+rVV10 with spin–orbit coupling": -4.8}, "static_screening_length_in_r²SCAN+rVV10_Å": 31.1}, "formation_energy_when_neutral_eV": {"caution": "Some of these results are doubtful; see the notes after them.", "from solid Bi (R-3m)": {"HSE06": 1.25, "r²SCAN+rVV10": 1.36, "rev-vdW-DF2": 1.28}, "notes_on_the_results": {"caution": ["In HSE06 the neutral adatom has moved one of the sheet's atoms 1.7 Å off its site, so this isn't a plain adatom's value. The defect bends or strains the whole cell, so its energies depend on the cell's size, and a substrate would change them."]}}, "energy_released_as_the_free_neutral_atom_joins_the_sheet_eV": {"HSE06": 1.05, "r²SCAN+rVV10": 1.19, "rev-vdW-DF2": 1.5}, "charge_with_the_Fermi_level_at_mid_gap": {"HSE06": "0", "screened hybrid": "0", "r²SCAN+rVV10": "0", "rev-vdW-DF2": "0"}, "charges_stable_within_the_gap": {"HSE06": [0, -1], "screened hybrid": [1, 0, -1]}, "charge_transition_levels": [{"transition": "(+1/0)", "caution": "Some of these results are doubtful; see the notes after them.", "from_the_vacuum_eV": {"HSE06": -5.32, "screened hybrid": -5.44, "r²SCAN+rVV10": -5.38, "rev-vdW-DF2": -5.21, "r²SCAN+rVV10 with spin–orbit coupling": -5.36}, "above_the_valence_band_eV": {"HSE06": -0.08, "screened hybrid": 0.18, "r²SCAN+rVV10": -0.31, "rev-vdW-DF2": -0.25, "r²SCAN+rVV10 with spin–orbit coupling": -0.56}, "below_the_conduction_band_eV": {"HSE06": 1.88, "screened hybrid": 2.34, "r²SCAN+rVV10": 1.81, "rev-vdW-DF2": 1.48, "r²SCAN+rVV10 with spin–orbit coupling": 1.79}, "notes_on_the_results": {"caution": ["In HSE06 the neutral adatom has moved one of the sheet's atoms 1.7 Å off its site, so this level may join two forms. At the charge +1, r²SCAN+rVV10 has another shape or spin than HSE06, and rev-vdW-DF2 starts from that."]}}, {"transition": "(0/-1)", "caution": "Some of these results are doubtful; see the notes after them.", "from_the_vacuum_eV": {"HSE06": -3.84, "screened hybrid": -3.81, "r²SCAN+rVV10": -3.84, "rev-vdW-DF2": -3.99, "r²SCAN+rVV10 with spin–orbit coupling": -3.86}, "above_the_valence_band_eV": {"HSE06": 1.4, "screened hybrid": 1.82, "r²SCAN+rVV10": 1.23, "rev-vdW-DF2": 0.97, "r²SCAN+rVV10 with spin–orbit coupling": 0.94}, "below_the_conduction_band_eV": {"HSE06": 0.4, "screened hybrid": 0.71, "r²SCAN+rVV10": 0.27, "rev-vdW-DF2": 0.25, "r²SCAN+rVV10 with spin–orbit coupling": 0.29}, "notes_on_the_results": {"caution": ["In HSE06 the neutral adatom has moved one of the sheet's atoms 1.7 Å off its site, so this isn't a plain adatom's value."]}}], "agreement_of_the_methods": "HSE06, r²SCAN+rVV10 and rev-vdW-DF2 agree on the sign of the formation energy from the elements, and span 0.11 eV, or 8% of the largest. HSE06, screened hybrid, r²SCAN+rVV10 and rev-vdW-DF2 agree on its charge at mid-gap. From the vacuum, the 4 functionals' (+1/0) levels span 0.23 eV, or 13% of HSE06's gap. From the vacuum, the 4 functionals' (0/-1) levels span 0.18 eV, or 10% of HSE06's gap.", "states": [{"charge": 1, "method": "HSE06", "net_spin_μB": 0, "structure": "One Bi lies 1.87 Å beyond the sheet's outer plane of atoms, bridging two atoms, with 2 Sb at 2.91 Å. The sheet bends by 0.8 Å across the cell.", "Bader_charges_e": ["Bi +0.13"], "one_electron_levels_in_the_gap_eV": {"HSE06": ["0.12: filled, 54% on Bi, 46% on Sb", "1.17: empty, 83% on Sb, 17% on Bi", "1.27: empty, 78% on Sb, 22% on Bi"], "r²SCAN+rVV10 with spin–orbit coupling": ["0.11 (×2): empty", "1.07 (×2): empty"]}, "charge_correction_eV": 0.64, "nearest_atoms": ["Bi 0.00 0.00 2.10", "Sb 0.78 1.63 -0.18", "Sb -1.02 -1.50 -0.18", "Sb 2.94 -1.70 0.18", "Sb -3.14 1.81 0.19", "Sb -1.38 0.80 -1.83"], "next_states_found": [{"higher_by_eV": {"HSE06": 0.04}, "net_spin_μB": 0, "structure": "One Sb lies 1.09 Å outwards and 0.93 Å sideways from a site of Sb, with 2 Sb at 2.83 and 2.87 Å and 1 Bi at 2.94 Å. From it, that site's other neighbours are 1 Sb at 4.34 Å. One Bi lies 1.26 Å beyond the sheet's outer plane of atoms, with 4 Sb at 2.91, 2.94, 3.00 and 3.36 Å. The sheet bends by 0.9 Å across the cell."}, {"higher_by_eV": {"HSE06": 0.11}, "net_spin_μB": 2, "structure": "One Bi lies 1.99 Å beyond the sheet's outer plane of atoms, leaning from its nearest atom, with 1 Sb at 2.88 Å. The sheet bends by 0.7 Å across the cell."}]}, {"charge": 0, "method": "HSE06", "net_spin_μB": 1, "structure": "One Sb lies 1.08 Å outwards and 1.27 Å sideways from a site of Sb, with 2 Sb at 2.86 Å and 1 Bi at 2.90 Å. From it, that site's other neighbours are 1 Sb at 4.14 Å. One Bi lies 1.74 Å beyond the sheet's outer plane of atoms, bridging two atoms, with 2 Sb at 2.88 and 2.90 Å. The sheet bends by 0.9 Å across the cell.", "largest_moments_μB": ["Bi 0.73"], "Bader_charges_e": ["Sb -0.05", "Bi +0.12"], "one_electron_levels_in_the_gap_eV": {"HSE06": ["1.14: down, empty, 53% on Bi, 47% on Sb"], "r²SCAN+rVV10 with spin–orbit coupling": ["0.53: empty"]}, "nearest_atoms": ["Sb 1.18 0.68 2.72", "Bi -1.26 -0.74 3.37", "Sb 2.03 -0.99 0.57", "Sb 0.14 2.27 0.58", "Sb -1.90 -1.09 0.59", "Sb 4.51 0.10 1.44", "Sb 2.34 3.86 1.45", "Sb -2.22 -3.76 1.50", "Sb -4.37 -0.03 1.52", "Sb 2.13 -3.56 1.84", "Sb -2.02 3.64 1.86"], "next_states_found": [{"higher_by_eV": {"HSE06": 0.56}, "net_spin_μB": 1, "structure": "One Bi lies 2.00 Å beyond the sheet's outer plane of atoms, bridging two atoms, with 2 Sb at 2.82 and 3.22 Å. The sheet bends by 0.4 Å across the cell."}]}, {"charge": -1, "method": "HSE06", "net_spin_μB": 0, "structure": "One Sb lies 0.98 Å outwards and 1.26 Å sideways from a site of Sb, with 2 Sb at 2.85 Å and 1 Bi at 2.88 Å. From it, that site's other neighbours are 1 Sb at 3.98 Å. One Bi lies 1.76 Å beyond the sheet's outer plane of atoms, bridging two atoms, with 2 Sb at 2.88 Å. The sheet bends by 1.0 Å across the cell.", "Bader_charges_e": ["Sb -0.06", "Bi -0.12"], "one_electron_levels_in_the_gap_eV": {"HSE06": ["0.82: filled, 51% on Bi, 49% on Sb"], "r²SCAN+rVV10 with spin–orbit coupling": ["0.49 (×2): filled"]}, "charge_correction_eV": 0.62, "nearest_atoms": ["Sb 1.24 0.49 2.58", "Bi -1.43 -0.28 3.38", "Sb 2.09 -1.32 0.54", "Sb -1.80 -1.28 0.72", "Sb 0.32 2.04 0.37", "Sb -4.34 -0.29 1.41", "Sb 4.55 -0.15 1.40", "Sb 2.44 3.65 1.33", "Sb -1.87 3.13 1.83", "Sb -2.10 -3.94 1.66", "Sb 2.27 -3.83 1.90"]}], "lowest_neutral_shapes_of_the_search": [{"method": "r²SCAN+rVV10, roughly, in the small cell", "above_the_lowest_eV": 0.0, "net_spin_μB": 1, "structure": "One Sb lies 0.86 Å outwards and 1.30 Å sideways from a site of Sb, with 2 Sb at 2.87 Å and 1 Bi at 2.89 Å. From it, that site's other neighbours are 1 Sb at 4.08 Å. One Bi lies 1.61 Å beyond the sheet's outer plane of atoms, bridging two atoms, with 2 Sb at 2.89 Å. The sheet bends by 0.3 Å across the cell."}, {"method": "r²SCAN+rVV10, roughly, in the small cell", "above_the_lowest_eV": 0.34, "net_spin_μB": 3, "structure": "One Bi lies 2.29 Å beyond the sheet's outer plane of atoms, in a hollow, with 3 Sb at 3.27 Å."}, {"method": "r²SCAN+rVV10, roughly, in the small cell", "above_the_lowest_eV": 0.36, "net_spin_μB": 1, "structure": "One Bi lies 2.05 Å beyond the sheet's outer plane of atoms, with 2 Sb at 2.81 and 3.26 Å. The sheet bends by 0.2 Å across the cell."}, {"method": "r²SCAN+rVV10, roughly, in the small cell", "above_the_lowest_eV": 0.36, "net_spin_μB": 1, "structure": "One Bi lies 2.05 Å beyond the sheet's outer plane of atoms, leaning from its nearest atom, with 1 Sb at 2.81 Å. The sheet bends by 0.2 Å across the cell."}], "run_times": ["r²SCAN+rVV10 single point in our DFT code (24 atoms): 11 s on 4 vCPUs (AMD EPYC).", "r²SCAN+rVV10 rough relaxations of the search, up to eight in turn, in our DFT code, 24 runs (25 atoms): 65 to 3,991 s each on 4 vCPUs (AMD EPYC, AMD EPYC 9755).", "relaxations with a learned potential, and not DFT (25 atoms): 2 s on one shared H100.", "r²SCAN+rVV10 single point in our DFT code, 6 runs (72 to 73 atoms): 31 to 167 s each on 16 vCPUs (AMD EPYC, AMD EPYC 9755).", "r²SCAN+rVV10 relaxation in our DFT code, 21 runs (73 atoms): 161 to 1,051 s each on 16 vCPUs (AMD EPYC 9755, Intel Xeon 6975P-C).", "HSE06 single point in our DFT code (72 atoms): 15 s on one H200.", "HSE06 relaxation in our DFT code, 14 runs (73 atoms): 12 to 44 s each on one H100.", "HSE06 search for a lower electronic state in our DFT code, 5 runs (73 atoms): 30 to 42 s each on one H100.", "r²SCAN+rVV10 search for a lower electronic state in our DFT code, 5 runs (73 atoms): 329 to 426 s each on 16 vCPUs (AMD EPYC 9755).", "screened hybrid single point in our DFT code (72 atoms): 30 s on one H200.", "screened hybrid single point with a search for a lower electronic state in our DFT code, 4 runs (73 atoms): 50 to 94 s each on one H100.", "rev-vdW-DF2 single point in our DFT code (72 atoms): 29 s on 16 vCPUs (AMD EPYC).", "rev-vdW-DF2 relaxation with a search for a lower electronic state in our DFT code, 4 runs (73 atoms): 141 to 585 s each on 16 vCPUs (AMD EPYC 9755).", "r²SCAN+rVV10 spin–orbit single point in our DFT code (72 atoms): 15 s on one H200.", "r²SCAN+rVV10 spin–orbit single point with a search for a lower electronic state in our DFT code, 4 runs (73 atoms): 12 to 37 s each on one H100."]}